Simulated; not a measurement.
{"formula": "Sr3WO6", "space_group": "R-3", "property": "point defect", "of": {"defect": "interstitial Sr"}, "method": {"name": "r²SCAN supercell at one k-point, searched from several starting structures in PBEsol, relaxed in VASP, given its energies by single points in our DFT code, corrected for its size, and set against HSE06's band edges", "program": "VASP 6.6.1 for the supercells' structures, with our DFT code for their energies, our DFT code for the band edges and the permittivity, and pydefect 0.10.1 for the correction", "known_error": "This sort of defect wasn't checked systematically, but donors' levels deeper than 0.1 eV were 0.4 eV from measured ones on average, and anion vacancies' 0.6 eV; formation energies were 0.5 eV off for Schottky and Frenkel pairs, nearly all in halides, and a like calculation of neutral oxygen vacancies was 0.8 eV off. All those tests but the oxygen vacancies' had VASP's energies for the supercells, and not our DFT code's. The cells weren't relaxed again in our DFT code, which would usually change the energies only slightly. A capture's relaxation and emission peak are more sensitive to that."}, "notes": ["Charges from +2 to 0 were calculated, in a supercell of 60 atoms whose images lie 9.8 Å apart. There, at one mean-value k-point, away from Γ, VASP relaxed six defect structures with PBEsol, and then, with r²SCAN, the best at each charge that the defect held. A relaxation stops, often at its first step in the second functional, once it is predicted to gain under 4 meV more in the first or 8 meV in the second, and that gain is counted. One that runs out of steps may have up to 50 meV left. The size correction (after Kumagai and Oba) uses a static permittivity of 11.9 to 13.5 by axis.", "Only its likeliest places were calculated, so a lower one may have been missed. Only the nearest neighbours are listed, so longer bonds may be left out. In such a compound of W, HSE06's gap may be too wide as well as too narrow, and the levels' depths err with it. The edges' error also passes into the formation energies of charged states, and of those with a shallow or localised carrier.", "The remaining notes are on the crystal's structure and ground state.", "In a wide-gap oxide of Ti, V, Nb, Ta, Mo or W, the gap in r²SCAN is typically 0 to 15% below the measured edge of absorption, by our tests."], "caution": "Some of these results are doubtful; see the notes after them.", "values": {"host_band_gap_eV": 4.73, "stable_charges": [2, 1, 0], "further_charges_may_be_stable": true, "transition_levels": [{"charges": "+2/+1", "above_valence_band_eV": 3.44, "below_conduction_band_eV": 1.3, "kind": "electron localised at the defect"}, {"charges": "+1/0", "above_valence_band_eV": null, "below_conduction_band_eV": null}], "formation_energy_with_fermi_level_at_valence_band_top_eV": {"+2": -4.09, "+1": -0.65, "0": null}, "formation_energy_with_fermi_level_in_mid_gap_eV": 0.65, "growth_for_these_energies": {"favours_the_defect": "most", "chemical_potentials_from_elements_at_0_K_eV": {"Sr": -2.0}, "in_equilibrium_with": ["elemental W", "solid SrO from the Materials Project"]}, "opposite_growth": {"chemical_potentials_from_elements_at_0_K_eV": {"Sr": -4.85}, "in_equilibrium_with": ["O₂ gas at 1000 K and 1 bar", "solid Sr₂WO₅ from our own calculations"], "adds_to_formation_energy_eV": 2.85}, "unpaired_electrons": {"+2": 0, "+1": 1}, "capture_of_a_carrier": {"charge_before": 1, "captures": "hole", "zero_phonon_line_eV": 3.44, "relaxation_energy_eV": 1.03, "mean_phonon_energy_meV": 76, "huang_rhys_factor": 13.7, "classical_barrier_to_nonradiative_capture_eV": 1.4, "emission_peak_if_radiative_eV": 2.4, "emission_width_at_300_K_eV": 0.69}}, "structure": {"cell": {"a": 9.828, "c": 11.479}, "sites": [["Sr", "18f", 0.0403, 0.2696, 0.2061], ["W", "3a", 0, 0, 0], ["W", "3b", 0, 0, 0.5], ["O", "18f", 0.0256, 0.1707, 0.9013], ["O", "18f", 0.0259, 0.1764, 0.4071]], "relaxed_in": "r²SCAN", "starting_structure": "a calculated one from the Alexandria database"}, "ground_state": {"method": "r²SCAN", "program": "our DFT code", "energy_above_hull_meV_per_atom": 22, "magnetic_order": "none"}, "notes_on_the_results": {"notes": ["Aligned by the mean electrostatic potential, HSE06's valence-band top lies 0.72 eV below r²SCAN's, and its conduction-band bottom 0.42 eV above r²SCAN's, whose gap is 3.59 eV with the supercell's settings. These values leave out spin–orbit coupling, which narrows the ground state's gap by 0.06 eV. Unless it is said below, a deep level stays put while those edges move, so its depth changes by that edge's shift.", "The formation energies and levels are from single points in our DFT code with r²SCAN, at the same k-point, on the structures that VASP relaxed: the perfect cell's and the defect's at a charge of +2, and also as the trapped electron distorts it. The elements' energies are our DFT code's too, as the chemical potentials are. The structures, the spins, the orbitals that decide which states count, the band masses and the relaxation that follows a capture are VASP's. So are r²SCAN's own gap and band edges above, and the energy by which the perfect crystal traps a carrier, which therefore compares only roughly with the energies here.", "At the level (+2/+1) the electron is localised on a single W (one with 6 O neighbours). Its energy is taken from the orbital that it fills, in the distorted cell with that orbital empty, since r²SCAN would spread it out, and moves with the conduction-band bottom from r²SCAN to HSE06. The level (+1/0) isn't given: a further electron may well be held like the one before it, but this method can't show how deeply. It isn't known whether the defect can turn negative.", "At a charge of +2, it has 6 O at 2.28 to 2.53 Å. At a charge of +1 the defect has the localised electron. 71% of its orbital is on one W, with 13% in all on two O nearby. The W's 6 bonds to O, of 1.90 to 2.00 Å, lengthen by between 0.00 and 0.11 Å.", "From its element at 0 K, whatever else that would form, it costs 2.00 eV less.", "At a charge of +1 the defect can capture a hole from the valence-band top, which frees 3.44 eV. The atoms then move, by 2.1 amu^½ Å in mass-weighted distance, and give 1.03 eV to phonons, so the emission peaks at 2.40 eV. Of that relaxation, 0.40 eV is the correction for the cell's size, mostly for the ions' polarisation beyond it. The motion and its forces are only those within the cell. By the forces that set off that motion, the phonons' mean energy is 76 meV, and so the Huang–Rhys factor is 14. That makes the band 0.66 eV wide at half its height in the cold, and 0.69 eV at 300 K. The two states' parabolas cross 1.4 eV up, which is the classical barrier to capture without light. Any error in HSE06's gap passes into these energies. Stiff modes rule the phonons' mean energy, so the Huang–Rhys factor is a lower bound. The hole is taken from its band's edge, though by this method it first traps itself in this crystal, by 0.86 eV, which would lower the zero-phonon line by as much. In our tests in GaN, this method's emission peaks were 0.15 to 0.9 eV too low.", "By this method an electron also traps itself in the perfect crystal, by 0.57 eV, so no more than the rest of its depth binds it to the defect.", "These numbers aren't settled, and are only for information. With the Fermi level at the valence-band top, the formation energy came out at 3.97 eV or less at a charge of 0. A bound isn't a run's energy, but that of the next charge with a weakly bound carrier added.", "O₂ is taken as no richer than at 1000 K and 1 bar, and all else is at 0 K. With the Fermi level less than 2.04 eV above the valence-band top its energy is below zero, so it would form until it had pushed the Fermi level back.", "The remaining notes are on the crystal's structure and ground state.", "The crystal lies 22 meV per atom above another structure of this formula, one from the Materials Project in space group P1."]}, "run_times": {"this_property": ["Our DFT code, r²SCAN single point (20 atoms, 32 k-points): 9 s on 4 vCPUs (Intel Xeon).", "Our DFT code, HSE06 single point with band energies (20 atoms, 3×3×3 k-mesh, bands at 1 k-point): 35 s on 16 vCPUs (AMD EPYC).", "Our DFT code, r²SCAN single point with band energies (20 atoms, 54 k-points, bands at 4 k-points): 16 s on 4 vCPUs (Intel Xeon).", "Our DFT code, r²SCAN DFPT Γ-point phonons, permittivity and Born charges with their ground state (20 atoms, 32 k-points, further k-points of its own for the field's response): 34 s on 16 vCPUs (AMD EPYC).", "pydefect, finite-size charge corrections, 13 runs: 2 to 3 s each on 4 vCPUs, summing to 28 s.", "Our DFT code, r²SCAN single point, 3 runs (1 k-point): from 16 s (60 atoms) to 43 s (61 atoms, charged cell) on 4 vCPUs (Intel Xeon), summing to 98 s.", "Our DFT code, r²SCAN single point with band energies (20 atoms, 54 k-points, bands at 13 k-points): 30 s on 4 vCPUs (Intel Xeon).", "Its runs, timed or not, include those on the perfect crystal, and any on an element, but not those behind its hull of competing phases."]}}